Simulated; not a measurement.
{"material": "amorphous SiO₂/largely crystalline HfO₂ with an oxide layer of 75% V and 25% Sc", "family": "dipole layers between amorphous silica and largely crystalline hafnia", "design": {"dopant": "V", "codopant": "Sc", "share": 25}, "added_cations_1e14_per_cm2": {"Sc": 1.81, "V": 5.44}, "method": "Learned potentials made this structure. NEP89 quenched the two films, and PET-MAD relaxed them, and then, with every mass set to 25 u, melted the middle of the stack at 5000 K, held it at 3200 K for 4.5 ps, cooled it to 1400 K in 9 ps and then to 100 K, and relaxed it. r²SCAN at 500 eV (PAW, Γ point, dipole correction) then relaxed it for up to 12 steps, towards 0.12 eV/Å. Atoms tagged 0 stayed where the potentials put them, and those tagged 2 moved as one body. The undoped stacks' and crystalline oxides' values were calculated beforehand in the DFT code, with the same PAW files. A threshold shift is the vacuum step of a blank, which is the same stack with a layer of HfO₂, less this stack's.", "check_against_measurements": "This method missed its check: for six elements, differences between mean shifts were 0.32 V off, where 0.25 was allowed and predicting no change gives 0.44. That supports a large change's direction, and not its size. The other quantities are unchecked. Measured with Sc alone, in other stacks: −0.05 V for a whole film of its oxide, with fixed charge taken out (Adachi et al., ECS Transactions 11(4), 157, 2007). No measured shift was compared for V.", "limits": "There is no silicon channel, gate metal or fixed charge, and the layer was put at the interface by hand. The potentials have no explicit long-range electrostatics. PET-MAD's energies favour large dipoles more than r²SCAN's do, so it probably exaggerates differences between layers. The slab's free faces can set its gap. The melt's height is fixed by an assumed volume for each oxide, which the added thickness mostly repeats.", "note": "This is one small glass. Its step scatters from glass to glass by 0.6 to 1.2 V, depending on the layer, so only the mean of many is a prediction. A state's shares are as the DFT code divides it among the atoms, and another division would give other shares.", "zero_of_the_shifts": "The blank only adds HfO₂ to HfO₂, which should shift nothing, yet its vacuum step lies 0.26 ± 0.05 V from that of the stack with no layer, for an unknown cause. So the zero of these shifts is unsure by about that much, and those from the blank were mostly more negative than the measured ones. This layer's mean shift is negative from the blank and positive from the stack with no layer, so the calculation doesn't show which way it moves a threshold.", "threshold_shift_of_all_cells_V": {"mean": -0.127, "standard_error": 0.072, "cells": 121, "mean_from_the_stack_with_no_layer": 0.141}, "r2SCAN": {"vacuum_step_hafnia_less_silica_eV": -2.427, "slab_gap_eV": 2.062, "highest_filled_state_shares": {"O": 0.96, "Si": 0.02, "Hf": 0.0, "V": 0.02, "Sc": 0.0}, "lowest_empty_state_shares": {"O": 0.24, "Si": 0.0, "Hf": 0.03, "V": 0.73, "Sc": 0.0}, "threshold_shift_V": 1.429, "largest_force_left_eV_per_angstrom": 0.465, "dopants": {"Sc": {"effective_coordination_number": 4.91, "oxygen_bond_angstrom": 2.045, "share_of_its_oxygens_on_Si": 0.09, "share_of_its_oxygens_on_Hf": 0.64}, "V": {"effective_coordination_number": 3.99, "oxygen_bond_angstrom": 1.722, "share_of_its_oxygens_on_Si": 0.13, "share_of_its_oxygens_on_Hf": 0.57}}, "Si_O_Si_bridges": 46, "oxygens_on_one_Si": 4, "O_O_bonds": 0}, "structure_from_the_learned_potentials": {"cell_angstrom": [10.5, 10.5, 30.0], "elements": "O O Si Si Si Si O Si O O O Si O O O O O O O O Si Si Si Si O O O O O O O Si O O O O O O Si O Si O O O Si Si Si Si O O Si Si Si O O O Si O O O O O O Si Si Si O O O O O O Hf O O O Hf O Hf O O Hf Hf O Hf O O O O Hf O Hf Hf O O O O O O O O O O O O O O O O Hf O O Hf Hf O Hf O O O O Hf Hf Hf O Hf Hf Hf Hf O O O O O O Hf O O O O Hf Hf O O Hf O O V O O O O O O Sc O V Sc O V O O V O O V O O O O V", "tags": "01000011111001110101001001000010001001101101101111101111101100010011000011211122222122212221112211222121211111121222211212121221121122211211212111111111111111111111111111", "positions_angstrom": [[1.488, 1.186, 7.052], [3.852, 1.619, 9.87], [5.208, 3.607, 6.396], [2.001, 6.512, 8.617], [0.108, 1.765, 7.747], [2.524, 10.424, 6.826], [0.074, 3.394, 11.357], [6.439, 1.162, 12.036], [3.626, 3.894, 11.664], [4.84, 1.536, 12.197], [7.235, 2.556, 12.177], [10.142, 4.735, 8.047], [2.964, 9.984, 8.345], [6.811, 0.381, 10.632], [4.286, 9.471, 10.348], [7.016, 0.303, 13.263], [0.076, 7.246, 5.253], [6.48, 8.288, 10.562], [6.92, 10.474, 6.265], [7.386, 9.216, 15.346], [5.449, 0.636, 6.599], [6.545, 5.991, 6.538], [4.503, 5.314, 11.549], [3.738, 6.014, 6.261], [5.057, 3.62, 8.013], [6.624, 3.871, 10.07], [7.717, 6.801, 5.782], [5.443, 2.107, 5.919], [2.614, 6.814, 5.429], [1.752, 9.341, 5.894], [2.147, 7.112, 10.097], [5.653, 4.68, 9.076], [9.348, 0.839, 7.237], [1.266, 7.563, 7.621], [8.864, 9.208, 10.831], [9.539, 5.99, 7.226], [3.376, 6.123, 7.846], [4.411, 6.95, 11.786], [9.735, 4.707, 10.914], [9.103, 8.836, 6.368], [5.031, 8.394, 11.323], [0.394, 1.721, 9.354], [10.342, 3.314, 7.266], [10.303, 0.712, 11.682], [7.038, 4.051, 11.635], [9.23, 7.217, 6.182], [3.62, 2.268, 11.356], [8.119, 10.192, 14.263], [4.553, 5.407, 9.94], [9.248, 4.488, 9.37], [0.605, 1.916, 10.974], [4.172, 0.146, 9.224], [1.193, 7.114, 11.436], [8.414, 4.83, 11.822], [10.476, 6.113, 11.093], [0.676, 8.633, 11.688], [9.955, 9.653, 11.918], [7.96, 9.428, 8.462], [2.094, 1.8, 11.63], [8.605, 0.749, 15.432], [6.523, 4.466, 5.97], [3.907, 4.44, 5.833], [3.986, 0.092, 6.079], [7.498, 9.481, 10.056], [1.427, 7.761, 6.004], [8.323, 10.082, 7.035], [5.865, 4.915, 12.34], [1.964, 6.598, 12.73], [5.176, 6.732, 6.071], [1.083, 5.178, 8.657], [6.45, 5.825, 8.189], [5.37, 0.556, 8.218], [9.172, 5.931, 19.299], [2.671, 9.532, 17.648], [7.571, 4.148, 22.925], [4.267, 10.329, 19.548], [2.152, 5.681, 19.154], [7.392, 7.064, 19.465], [7.572, 7.929, 24.304], [0.576, 6.682, 22.722], [4.071, 4.154, 22.934], [5.822, 5.265, 23.208], [4.069, 7.932, 24.31], [5.924, 7.021, 17.066], [5.822, 0.02, 23.217], [0.571, 4.153, 22.934], [9.321, 1.383, 24.697], [2.585, 1.519, 17.377], [2.32, 1.388, 24.704], [4.071, 2.684, 24.328], [5.821, 1.385, 24.694], [0.641, 8.436, 20.821], [7.67, 8.496, 20.861], [8.805, 6.934, 14.699], [2.321, 9.08, 24.741], [2.321, 3.832, 24.747], [0.427, 4.55, 19.192], [8.971, 9.514, 17.71], [9.318, 3.828, 24.746], [0.574, 9.407, 22.924], [4.064, 1.435, 22.741], [5.762, 2.416, 20.277], [2.32, 6.638, 24.688], [5.856, 4.837, 21.196], [7.57, 1.43, 22.739], [0.534, 7.137, 18.882], [2.222, 4.689, 21.092], [7.539, 4.551, 19.071], [5.807, 8.655, 21.504], [5.887, 5.85, 18.634], [0.485, 1.609, 19.257], [4.059, 6.683, 22.724], [4.117, 3.604, 20.797], [0.573, 7.93, 24.309], [5.823, 9.076, 24.736], [2.321, 0.026, 23.222], [7.571, 9.403, 22.918], [2.609, 2.303, 20.308], [6.084, 9.887, 17.417], [4.069, 9.407, 22.924], [7.475, 3.526, 20.768], [0.571, 2.683, 24.329], [4.005, 8.674, 20.749], [9.322, 6.633, 24.676], [9.255, 0.478, 19.325], [9.321, 5.264, 23.208], [2.321, 5.27, 23.213], [2.27, 0.572, 19.21], [9.494, 9.917, 21.104], [5.824, 3.83, 24.747], [2.252, 9.976, 21.111], [9.013, 2.226, 20.485], [5.819, 6.636, 24.675], [0.573, 1.435, 22.742], [7.571, 2.681, 24.325], [4.098, 4.958, 19.36], [2.386, 7.406, 20.521], [9.32, 9.073, 24.734], [0.653, 5.825, 15.218], [4.703, 8.446, 17.337], [9.323, 0.02, 23.217], [9.449, 7.388, 20.785], [7.57, 6.677, 22.72], [0.495, 3.169, 20.596], [9.266, 4.709, 21.109], [3.57, 5.718, 15.012], [9.859, 6.713, 15.853], [4.714, 7.588, 19.203], [4.037, 8.204, 15.353], [9.138, 6.054, 17.297], [5.183, 4.644, 17.027], [7.341, 10.228, 19.94], [9.341, 9.556, 13.419], [2.143, 7.032, 14.585], [2.657, 7.126, 17.578], [3.88, 1.648, 16.313], [5.978, 0.841, 18.934], [4.199, 0.366, 15.133], [1.404, 8.316, 17.699], [2.407, 9.213, 13.734], [3.636, 3.026, 15.318], [3.949, 9.426, 14.161], [5.028, 9.142, 12.789], [0.684, 9.592, 19.085], [3.717, 4.572, 16.222], [5.177, 1.894, 17.286], [7.842, 1.229, 17.944], [0.592, 8.228, 16.196], [2.473, 4.627, 17.37], [7.82, 10.3, 16.788]]}, "structure_after_r2SCAN": {"cell_angstrom": [10.5, 10.5, 30.0], "elements": "O O Si Si Si Si O Si O O O Si O O O O O O O O Si Si Si Si O O O O O O O Si O O O O O O Si O Si O O O Si Si Si Si O O Si Si Si O O O Si O O O O O O Si Si Si O O O O O O Hf O O O Hf O Hf O O Hf Hf O Hf O O O O Hf O Hf Hf O O O O O O O O O O O O O O O O Hf O O Hf Hf O Hf O O O O Hf Hf Hf O Hf Hf Hf Hf O O O O O O Hf O O O O Hf Hf O O Hf O O V O O O O O O Sc O V Sc O V O O V O O V O O O O V", "tags": "01000011111001110101001001000010001001101101101111101111101100010011000011211122222122212221112211222121211111121222211212121221121122211211212111111111111111111111111111", "positions_angstrom": [[1.488, 1.186, 7.052], [3.858, 1.609, 9.874], [5.208, 3.607, 6.396], [2.001, 6.512, 8.617], [0.108, 1.765, 7.747], [2.524, 10.424, 6.826], [-0.008, 3.258, 11.395], [6.46, 1.138, 12.094], [3.636, 3.854, 11.685], [4.85, 1.485, 12.191], [7.235, 2.545, 12.158], [10.142, 4.735, 8.047], [2.964, 9.984, 8.345], [6.935, 0.288, 10.76], [4.357, 9.471, 10.347], [6.977, 0.407, 13.437], [0.076, 7.246, 5.253], [6.56, 8.229, 10.507], [6.92, 10.474, 6.265], [7.304, 9.146, 15.382], [5.449, 0.636, 6.599], [6.545, 5.991, 6.538], [4.487, 5.293, 11.554], [3.738, 6.014, 6.261], [5.057, 3.62, 8.013], [6.637, 3.885, 10.065], [7.717, 6.801, 5.782], [5.443, 2.107, 5.919], [2.614, 6.814, 5.429], [1.752, 9.341, 5.894], [2.146, 7.112, 10.098], [5.653, 4.68, 9.076], [9.348, 0.839, 7.237], [1.266, 7.563, 7.621], [9.012, 9.077, 10.711], [9.539, 5.99, 7.226], [3.376, 6.123, 7.846], [4.489, 6.95, 11.752], [9.744, 4.623, 10.942], [9.103, 8.836, 6.368], [5.125, 8.367, 11.266], [0.384, 1.678, 9.358], [10.342, 3.314, 7.266], [10.391, 0.553, 11.691], [7.035, 4.044, 11.63], [9.23, 7.217, 6.182], [3.629, 2.237, 11.366], [8.059, 10.062, 14.267], [4.527, 5.362, 9.946], [9.273, 4.476, 9.387], [0.606, 1.819, 10.981], [4.172, 0.146, 9.224], [1.285, 6.978, 11.491], [8.414, 4.816, 11.83], [10.571, 5.97, 11.182], [0.72, 8.454, 11.896], [9.99, 9.502, 11.912], [7.96, 9.428, 8.462], [2.102, 1.768, 11.631], [8.847, 0.45, 15.431], [6.523, 4.466, 5.97], [3.907, 4.44, 5.833], [3.986, 0.092, 6.079], [7.59, 9.427, 10.06], [1.427, 7.761, 6.004], [8.323, 10.082, 7.035], [5.857, 4.895, 12.34], [2.199, 6.349, 12.653], [5.176, 6.732, 6.071], [1.083, 5.178, 8.657], [6.45, 5.825, 8.189], [5.37, 0.556, 8.218], [9.69, 5.554, 19.273], [3.434, 9.039, 17.822], [8.088, 3.694, 22.915], [4.832, 9.97, 19.918], [2.635, 5.229, 19.111], [7.899, 6.689, 19.41], [8.089, 7.475, 24.294], [1.093, 6.228, 22.713], [4.588, 3.699, 22.925], [6.339, 4.81, 23.198], [4.586, 7.478, 24.3], [6.519, 6.602, 16.885], [6.339, -0.434, 23.207], [1.088, 3.698, 22.924], [9.838, 0.929, 24.687], [2.315, 0.784, 17.173], [2.837, 0.934, 24.694], [4.588, 2.23, 24.318], [6.338, 0.931, 24.685], [1.189, 8.013, 20.782], [8.179, 8.047, 20.859], [9.254, 7.17, 14.929], [2.838, 8.626, 24.731], [2.838, 3.378, 24.738], [0.901, 4.097, 19.182], [9.422, 9.293, 17.671], [9.835, 3.374, 24.736], [1.091, 8.952, 22.915], [4.581, 0.98, 22.731], [6.287, 2.083, 20.317], [2.837, 6.183, 24.678], [6.375, 4.479, 21.193], [8.087, 0.976, 22.729], [1.068, 6.707, 18.878], [2.719, 4.275, 21.082], [8.047, 4.201, 19.025], [6.331, 8.018, 21.499], [6.399, 5.522, 18.495], [1.037, 1.081, 19.526], [4.576, 6.228, 22.714], [4.645, 3.275, 20.76], [1.09, 7.476, 24.299], [6.34, 8.622, 24.726], [2.838, -0.428, 23.212], [8.088, 8.949, 22.908], [3.187, 1.958, 20.223], [6.599, 9.547, 17.621], [4.587, 8.953, 22.915], [7.979, 3.207, 20.73], [1.088, 2.229, 24.319], [4.573, 8.158, 20.691], [9.84, 6.179, 24.666], [9.74, 0.107, 19.384], [9.838, 4.81, 23.198], [2.838, 4.816, 23.203], [2.891, 0.179, 19.255], [10.042, 9.5, 21.08], [6.341, 3.376, 24.737], [2.715, 9.531, 21.099], [9.496, 1.875, 20.448], [6.336, 6.182, 24.665], [1.09, 0.981, 22.732], [8.088, 2.227, 24.315], [4.629, 4.648, 19.339], [2.922, 6.957, 20.486], [9.837, 8.619, 24.724], [0.895, 5.616, 15.116], [5.361, 8.1, 17.048], [9.84, -0.434, 23.208], [9.962, 6.981, 20.772], [8.087, 6.222, 22.711], [0.991, 2.776, 20.637], [9.774, 4.333, 21.11], [3.794, 5.094, 14.976], [10.303, 6.604, 15.948], [5.286, 7.284, 18.983], [4.456, 7.617, 15.16], [9.562, 5.805, 17.296], [5.597, 4.183, 16.965], [7.84, 9.86, 20.07], [9.163, 9.417, 13.301], [2.525, 6.586, 14.543], [3.142, 6.612, 17.539], [3.807, 0.996, 16.493], [6.4, 0.43, 19.124], [4.486, -0.311, 15.503], [2.038, 7.92, 17.75], [2.692, 8.843, 13.833], [3.92, 2.37, 15.462], [4.248, 9.021, 14.198], [5.24, 9.08, 12.755], [1.266, 9.142, 19.02], [4.111, 3.996, 16.207], [4.74, 1.165, 17.886], [8.205, 0.966, 18.03], [1.196, 7.938, 16.269], [2.929, 4.059, 17.41], [8.196, 10.119, 16.862]]}, "run_times": ["melt and quench of 2 cells with the learned potential PET-MAD, 64 runs (170 atoms): 3,135 to 6,532 s each on 4 vCPUs (AMD EPYC).", "r²SCAN relaxation, 127 runs (170 atoms): 95 to 1,466 s each on 16 vCPUs (AMD EPYC, Intel Xeon).", "HSE06 single point, 4 runs (170 atoms): 606 to 835 s each on 16 vCPUs (AMD EPYC)."]}